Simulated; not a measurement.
{"formula": "Ag2Au3In", "space_group": "Cmmm", "property": "band gap", "method": {"name": "HSE06, without phonons or spin–orbit coupling", "program": "dft", "known_error": "In our tests HSE06 closed several narrow gaps, of up to 0.3 eV, and an optical one of 0.75 eV. A zero can also be false where the real crystal has a lower symmetry."}, "structure": {"cell": {"a": 4.3, "b": 12.947, "c": 7.809}, "sites": [["Ag", "2a", 0, 0, 0], ["Ag", "2d", 0, 0, 0.5], ["Ag", "4i", 0, 0.3313, 0], ["Au", "4l", 0, 0.5, 0.2409], ["Au", "8n", 0, 0.1672, 0.251], ["In", "4j", 0, 0.3422, 0.5]], "relaxed_in": "r²SCAN", "starting_structure": "a calculated one from the Alexandria database"}, "values": {"band_gap_eV": 0.0, "band_gap_with_spin_orbit_eV": null}, "ground_state": {"method": "r²SCAN", "program": "dft", "energy_above_hull_meV_per_atom": 39, "band_gap_eV": 0.0, "band_gap_with_spin_orbit_eV": 0.0, "magnetic_order": "none"}, "notes_on_the_results": {"notes": ["HSE06 with spin–orbit coupling wasn't run, since so plain a metal would have no gap with it either.", "The remaining notes are on the crystal's structure and ground state.", "The crystal's relaxation began in space group P2/m with 12 atoms in the primitive cell, and ended within 0.03 Å of the higher symmetry of space group Cmmm."]}, "run_times": {"this_property": ["HSE06 single point with band energies (12 atoms, 84 k-points, bands at 12 k-points): 61 s on 16 vCPUs (Intel Xeon)."]}}